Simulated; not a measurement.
{"formula": "MgNi2In2", "space_group": "P2_1/m", "property": "optical response and colour of a metal", "method": {"name": "r²SCAN", "program": "dft", "known_error": "In our tests on 21 metals, its reflectance near 633 nm missed the measured one by 4 percentage points in the median, but by 19 to 28 in copper, TiN and AuAl₂, and in an earlier test by 38 in VN."}, "notes": ["The spectrum is that of independent particles, without local fields or spin–orbit coupling. The free electrons' damping isn't calculated, but taken as 0.1 eV. The transitions between bands are smeared by 0.1 eV, and their lifetimes, which would smooth peaks and dips, are left out.", "A reflectance is a flat surface's at normal incidence, and the colour is that of its mirror reflection in daylight. They and ε are means over polarisations. The film is free-standing and has that mean ε, and the sunlight is AM1.5G. The sphere is far smaller than the wavelength, and a value for a range is a mean over photon energy. The dip is the lowest clear local minimum from 390 to 750 nm, and its place is only rough.", "The lowest plasmon is taken as the first energy at which ε₁ rises through zero with an ε₂ under 2, or under 5 if that zero is sharp. The strongest peak of energy loss can lie far higher. Over 8 eV ε₁ often grazes zero, so the plasmon can be many eV wide, and another zero could have counted. Its energy hasn't been tested against measurement."], "caution": "The crystal's structure or ground state is in some doubt; see the notes after the results.", "values": {"unscreened_plasma_energy_of_free_electrons_eV": 4.66, "least_unscreened_plasma_energy_over_polarisations_eV": 4.04, "polarisation_of_plasmon_and_onset": "in the direction in which the crystal conducts best", "lowest_plasmon_eV": 12.7, "interband_onset_eV": null, "reflectance_percent": {"450 nm": 47, "550 nm": 46, "633 nm": 43, "650 nm": 43}, "permittivity_at_633_nm": {"ε1": 3.7, "ε2": 12}, "dip_in_reflectance": {"wavelength_nm": 630, "reflectance_percent": 43}, "interband_ε2": {"0.5 eV": 50, "0.75 eV": 30, "1 eV": 22, "1.25 eV": 16, "1.5 eV": 13, "2 eV": 12, "3 eV": 16, "5 eV": 8.0}, "colour_CIELAB": {"L*": 73, "a*": -3, "b*": -2, "C*": 4}, "sunlight_absorbed_by_an_opaque_piece_percent": 44, "daylight_through_a_10_nm_film_percent": 29, "width_of_hyperbolic_range_eV": 0.0, "absorption_of_a_small_sphere_in_water_um2_per_um3": {"400 to 700 nm": 15, "700 to 1350 nm": 8.6}, "mean_interband_ε2_from_800_to_2500_nm": 24}, "structure": {"cell": {"a": 5.173, "b": 4.299, "c": 8.101, "beta": 107.59}, "sites": [["Mg", "2e", 0.0578, 0.25, 0.2543], ["Ni", "2e", 0.8105, 0.25, 0.9085], ["Ni", "2e", 0.9018, 0.25, 0.5558], ["In", "2e", 0.3096, 0.25, 0.9457], ["In", "2e", 0.4241, 0.25, 0.6121]], "relaxed_in": "r²SCAN", "starting_structure": "a calculated one from the Alexandria database"}, "ground_state": {"method": "r²SCAN", "program": "dft", "energy_above_hull_meV_per_atom": 57, "magnetic_order": "none"}, "notes_on_the_results": {"notes": ["The free electrons' plasma energy is 4.66 eV (5.0 along b, 4.9 at 3° from a and 4.0 nearly perpendicular to the ab plane). The plasmon is given for light polarised in the direction in which the crystal conducts best. That polarisation's ε₁ first rises through zero at 2.01 eV, but with an ε₂ of 13 that is too damped to count as a plasmon. The lowest zero that is sharp, or has little loss, is the plasmon at 12.70 eV.", "Up to 8 eV, the mean ε₂ of the transitions between bands has a local peak of 17 at 2.4 eV. For light polarised in the direction in which the crystal conducts best, the ε₂ of the transitions between bands is already over 1 at 0.3 eV, the lowest energy that is looked at, so no onset is given. A clear window, in which it stays under 1 just above the plasmon, is looked for only where the plasmon lies under 5 eV.", "At 633 nm, by axis, ε is −0.37 + 13i along b, 3.3 + 13i perpendicular to the ab plane and 8.2 + 11i along a. Depending on the polarisation, the reflectance runs from 38 to 47%, a contrast of 9 points.", "The absorption of a small sphere of it in water has no strong, clear peak between 0.5 and 5 eV, but rises to 65 μm² per μm³ by 5 eV. The sphere's plasmon needs ε₁ near −3.5 and a small ε₂.", "From 2.55 eV to 3.34 eV, ε₁ is negative for one polarisation and positive for another, and that is the widest of several such stretches. But to count as hyperbolic it has to be larger in size than ε₂ in both, and no such range is 0.05 eV wide. Within that stretch it comes nearest at 3.03 eV, where ε is −3.6 + 18i nearly perpendicular to the bc plane and 2.7 + 14i along b.", "The remaining notes are on the crystal's structure and ground state.", "Another structure of this formula, one built by analogy with a form of MgPd₂In₂, in space group P-3m1, lies 52 meV per atom below the crystal."]}, "run_times": {"this_property": ["r²SCAN single point with independent-particle optics (10 atoms, 336 k-points, 168-point k-mesh for the optics, 146 bands, k·p interpolation between the k-points): 2.0 min on 4 vCPUs (Intel Xeon)."]}}